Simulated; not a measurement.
{"formula": "Cu6Sn5", "space_group": "C2/c", "property": "relaxed structure and ground state", "method": {"name": "PBE+D3", "program": "dft", "in_general": "The crystal is relaxed with density functional theory in a plane-wave PAW code, using PBE+D3, with spin. That is PBE, a GGA functional, with the D3(BJ) correction for dispersion forces. DFT starts from a learned potential's guess (PET-MAD or PET-OMat) where that lies near the starting structure, and from the starting structure too where the guess goes far. A few collinear magnetic orders are tried wherever a moment survives, and the relaxation keeps the starting symmetry unless such an order lowers it. All this is at 0 K, for perfectly ordered crystals, without zero-point energy, spin–orbit coupling or a Hubbard U."}, "structure": {"cell": {"a": 10.941, "b": 7.256, "c": 9.796, "beta": 98.67}, "sites": [["Cu", "4a", 0, 0, 0], ["Cu", "4e", 0, 0.1591, 0.25], ["Cu", "8f", 0.1017, 0.4709, 0.2035], ["Cu", "8f", 0.1934, 0.0051, 0.8899], ["Sn", "4e", 0, 0.7975, 0.25], ["Sn", "8f", 0.1082, 0.337, 0.4722], ["Sn", "8f", 0.2144, 0.1538, 0.1421]], "relaxed_in": "PBE+D3", "starting_structure": "a measured one from the Crystallography Open Database", "before_relaxation": {"space_group": "C2/c", "cell": {"a": 11.036, "b": 7.288, "c": 9.841, "beta": 98.81}, "sites": [["Cu", "4a", 0, 0, 0], ["Cu", "4e", 0, 0.1667, 0.25], ["Cu", "8f", 0.1, 0.4862, 0.2], ["Cu", "8f", 0.1959, 0.0069, 0.8917], ["Sn", "4e", 0, 0.8057, 0.25], ["Sn", "8f", 0.1083, 0.3472, 0.4666], ["Sn", "8f", 0.2116, 0.1667, 0.1442]]}}, "values": {"volume_Å3_per_atom": 17.47, "density_g_per_cm3": 8.42, "formation_energy_eV_per_atom": -0.006, "band_gap_eV": 0.0, "magnetic_order": "none"}, "measured": ["Measured at an unlisted temperature: a = 11.036 Å, b = 7.288 Å, c = 9.841 Å and β = 98.81° (Larsson et al., Acta Crystallographica B, 1994; COD 2101211). The relaxed volume is 1.7% smaller. In the measured cell, the relaxed fractional coordinates put every atom within 0.12 Å of its measured place."], "notes_on_the_results": {"notes": ["Relaxed Cu₆Sn₅: space group C2/c, 22 atoms in the primitive cell, 17.47 Å³ per atom, 8.42 g/cm³", "Neighbours: Cu1 has 4 Cu (2 at 2.52 and 2 at 2.71 Å) and 6 Sn (2 at 2.75, 2 at 2.78 and 2 at 2.86 Å). Cu2 has 6 Cu (2 at 2.59, 2 at 2.63 and 2 at 2.71 Å) and 5 Sn (1 at 2.62, 2 at 2.65 and 2 at 2.71 Å). Cu3 and Cu4 have 3 Cu at 2.52 to 2.63 Å and 6 Sn at 2.67 to 2.83 Å. Sn1 has 7 Cu at 2.62 to 2.86 Å and 4 Sn (2 at 3.28 and 2 at 3.31 Å). Sn2 and Sn3 have 7 Cu at 2.65 to 2.83 Å and 3 Sn at 3.28 to 3.32 Å.", "Formation energy: −0.006 eV per atom, from fcc Cu (space group Fm-3m) and white Sn (space group I4_1/amd; PBE+D3 puts this form 49 meV per atom lower than grey Sn).", "Magnetism: no moments. No lower state came from starting with parallel spins.", "Band gap (PBE+D3): none, so it is a metal. The density of states at the Fermi level, averaged over about 0.1 eV, is 0.32 per eV per atom."]}, "run_times": {"this_calculation": ["The learned potential PET-MAD, first guess at the structure, which DFT may not use (22 atoms): 21 s on 4 vCPUs (Intel Xeon).", "PBE+D3 single point, 2 runs (22 atoms): 62 s (30 k-points, spin-polarised) and 63 s (96 k-points, light settings) on 4 vCPUs (Intel Xeon).", "PBE+D3 single point, 3 runs (22 atoms): from 14 s (96 k-points, spin-polarised, light settings) to 20 s (256 k-points) on 16 vCPUs (AMD EPYC), summing to 51 s.", "PBE+D3 relaxation, 2 runs (22 atoms): 28 s (100 k-points, 5 steps) and 44 s (256 k-points, 4 steps) on 16 vCPUs (AMD EPYC).", "PBE+D3 single point with band energies (22 atoms, 120 k-points, bands at 179 k-points): 26 s on 16 vCPUs (AMD EPYC).", "s-dftd3, D3 dispersion energies at several volumes (22 atoms): 1 s on 4 vCPUs (AMD EPYC).", "Together these used 50 vCPU-minutes."]}}